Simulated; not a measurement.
{"film": "amorphous Ga–Zn oxide (Ga:Zn = 1:1)", "defect": "one added H", "method": "Plane-wave PAW DFT in VASP 6.6.1, with the potentials In_d, Ga_d_GW, Zn, O and H, at 450 eV, in a periodic amorphous cell of about 72 metal atoms, made self-consistent at the one k-point (¼, ¼, ¼). Each run begins with a rough one in PBEsol, which in a charged cell gives a BRMIX warning, as it starts from neutral atoms. Every run is a single point at a structure that r²SCAN relaxed in our DFT code, in a cell that a learned potential had quenched. A defect's structure is a minimum from a search about one site. It needn't be the lowest there, nor its charge the stable one. The cell has one defect for about 100 O, and a uniform background cancels any charge. Its O are matched to the perfect film's by the least movement, which also names any vacant site, and a distance from the defect is from the nearest of that site and its H. The O K edge is the absorption of X-rays by one O's 1s electron, in the dipole approximation, as the mean of three polarisations. The cell is made self-consistent, without spin, with a whole 1s electron or half of one taken from that O and from the cell, in the meta-GGA r²SCAN or LAK. With that density held, the empty levels are found at four special k-points. A line's energy is its level, plus the cost in total energy of the whole hole in the same functional, plus one constant for each method, which puts crystalline ZnO's highest peak at 537.6 eV, the median of seven published spectra, which span 1.1 eV. Lines are Gaussians, 1 eV wide at half height, and there are no vibrations or excitations of a second electron. Everything is for 528 to 548 eV. The edge is where the cross-section first reaches 0.25 Mb, the mean energy is weighted by it, and a peak is a maximum that stands out by 3% of the highest. An initial-state shift is the depth of r²SCAN's 1s level with no hole, less the mean in the perfect cell. For that, the levels of the half of the atoms that lie furthest from the defect are aligned with the perfect cell's. The O is the hydroxyl's, or at a vacancy the one within 4 Å whose level the vacancy changes most, up or down. It's compared with the O at the same site of the perfect film. A film's spectrum would be the mean over all its O. The initial-state shifts aren't corrected for the charged defect's periodic images or background. In, Ga and Zn count as bonded to O within 2.65, 2.35 and 2.5 Å, and to H within 2.45, 2.2 and 2.25, and H to O within 1.3.", "film's_making": "The film is modelled by 8 cubic, periodic and stoichiometric cells of 162 atoms, with no surface and no hydrogen of their own. A learned potential cooled each from a melt, at 10 K/ps from 1,900 to 700 K, at no pressure. r²SCAN relaxed the cells to zero pressure, though a cube keeps a shear stress of about 1 GPa, and aged them: it put a vacancy (neutral, and +2) or a proton at each O, or a hydride beside each metal atom, relaxed, undid that and relaxed again, and kept any form that was over 0.04 eV lower with no O–O or metal–metal bond. A wider search can still find lower ones. A sputtered or ALD film isn't made so, and its structure may differ.", "known_errors": "At three sites in r²SCAN with a whole hole, a 3×3×3 mesh in place of the four k-points changed the cross-section by 1% on average, and moved the edge and peaks by at most 0.1 eV, though a faint peak can come or go. No larger cell was tried, and no second code has repeated a spectrum.", "lab_check": "Six measured peaks of crystalline β-Ga₂O₃, In₂O₃ and Mg(OH)₂ were compared with our nearest ones. On the scale that we had fixed beforehand, from the highest peaks of ZnO and MgO, r²SCAN's with a whole hole were 1.0 eV off on average, or 30% of the peaks' spacing, which misses our bar of 15%. That matched different peaks of MgO, so after seeing the spectra we set the scale here on ZnO alone. On it the miss is 0.5 eV (15%) with a whole hole in either functional, which is no fresh test. Half a hole does as well on the oxides, but gives no separate first peak in the hydroxide. The heights weren't checked, and we found no measured spectrum of a film like these or of a defect.", "series": "O K edges: added H atoms in amorphous Ga–Zn oxide (Ga:Zn = 1:1)", "cell": {"name": "cell 4, site 148", "atoms_with_no_defect": "Ga36 Zn36 O90", "side_Å": 12.64, "film's_density_g/cm³": 5.17}, "charge": "+1", "hydrogen_is": "a hydroxyl", "atoms_within_4_Å_of_the_defect_or_described_below,_by_their_numbers_in_this_cell,_xyz_in_Å": "H 162: 0.00 0.00 0.00; O 115: -0.75 -0.46 0.43; O 148: 1.60 1.41 -0.14; Zn 56: -1.16 -1.95 -0.70; Zn 41: -2.11 0.54 -1.00; Zn 57: -0.34 0.14 2.41; O 88: -1.07 2.07 -0.81; Zn 71: 2.43 -0.06 1.13; Ga 10: 0.28 2.66 0.40; O 105: -1.43 -0.69 -2.42; O 91: -0.62 2.08 2.05; Ga 21: 2.44 0.70 -1.64; O 116: 0.47 -2.52 -1.71; O 108: 2.94 -0.81 -0.64; O 151: 1.49 -0.37 2.71; Ga 5: 0.28 -1.16 -3.04; O 114: 1.43 0.27 -3.12; Zn 67: 2.16 -2.63 -0.81; O 73: -1.48 -0.95 3.47; O 95: -3.43 0.94 1.72", "about_this_form": ["A wider search in r²SCAN has since found a lower form at this site and charge."], "O": "atom 115", "is": "a hydroxyl's O", "neighbours_(and_how_many_O_each_metal_has)": "Zn at 1.92 Å (4 O), Zn at 2.11 Å (4 O), Zn at 2.21 Å (4 O); H at 0.976 Å", "from_the_defect_Å": 0.98, "in_the_perfect_film": "Zn at 1.87 Å (4 O), Zn at 1.99 Å (4 O), Zn at 2.00 Å (4 O), Zn at 2.28 Å (5 O)", "moved_from_there_Å": 0.92, "initial-state_shift_in_r²SCAN_eV": 1.06, "of_which_the_change_from_the_perfect_film_eV": 1.31, "absorption_in_the_perfect_film": {"cross-section_in_Mb_at_every_0.5_eV_from_528_eV": {"r²SCAN, whole hole": "0.00 0.00 0.00 0.00 0.00 0.02 0.08 0.18 0.32 0.53 0.78 0.97 1.01 0.94 0.92 0.95 0.98 0.91 0.77 0.65 0.63 0.61 0.58 0.53 0.50 0.50 0.45 0.39 0.34 0.31 0.28 0.27 0.28 0.28 0.29 0.32 0.36 0.39 0.41 0.45 0.45", "r²SCAN, half a hole": "0.00 0.00 0.00 0.00 0.01 0.03 0.10 0.21 0.35 0.50 0.67 0.81 0.93 1.00 0.99 1.04 1.14 1.14 1.01 0.90 0.87 0.84 0.77 0.73 0.70 0.66 0.60 0.50 0.42 0.37 0.34 0.33 0.32 0.33 0.35 0.38 0.40 0.41 0.46 0.49 0.48", "LAK, whole hole": "0.00 0.00 0.00 0.00 0.01 0.06 0.14 0.23 0.38 0.62 0.83 0.95 0.91 0.85 0.87 0.96 0.97 0.87 0.74 0.64 0.63 0.59 0.54 0.48 0.45 0.45 0.41 0.37 0.34 0.31 0.28 0.27 0.27 0.28 0.29 0.32 0.36 0.39 0.42 0.44 0.43"}, "peaks_in_eV_(and_Mb)": {"r²SCAN, whole hole": "533.8 (1.02), 535.9 (0.98)", "r²SCAN, half a hole": "536.2 (1.16)", "LAK, whole hole": "533.6 (0.95), 535.8 (0.98)"}, "edge_eV": {"r²SCAN, whole hole": 531.77, "r²SCAN, half a hole": 531.65, "LAK, whole hole": 531.59}, "mean_energy_eV": {"r²SCAN, whole hole": 538.27, "r²SCAN, half a hole": 538.51, "LAK, whole hole": 538.17}}, "absorption_with_the_defect": {"cross-section_in_Mb_at_every_0.5_eV_from_528_eV": {"r²SCAN, whole hole": "0.00 0.00 0.00 0.00 0.00 0.00 0.00 0.00 0.00 0.04 0.13 0.22 0.38 0.73 1.07 1.38 1.55 1.32 0.94 0.84 0.92 0.95 0.92 0.76 0.64 0.61 0.60 0.56 0.54 0.57 0.55 0.46 0.38 0.33 0.30 0.29 0.31 0.37 0.39 0.38 0.39", "r²SCAN, half a hole": "0.00 0.00 0.00 0.00 0.00 0.00 0.00 0.00 0.01 0.03 0.09 0.19 0.32 0.47 0.64 0.81 0.98 1.16 1.17 1.06 1.04 1.15 1.16 1.01 0.92 0.89 0.85 0.81 0.84 0.82 0.71 0.60 0.51 0.45 0.39 0.37 0.40 0.43 0.43 0.45 0.46", "LAK, whole hole": "0.00 0.00 0.00 0.00 0.00 0.00 0.00 0.00 0.01 0.06 0.15 0.21 0.39 0.78 1.16 1.45 1.50 1.19 0.85 0.81 0.94 0.96 0.90 0.74 0.62 0.59 0.59 0.53 0.49 0.51 0.54 0.47 0.38 0.33 0.30 0.30 0.32 0.37 0.39 0.37 0.36"}, "peaks_in_eV_(and_Mb)": {"r²SCAN, whole hole": "535.9 (1.55), 538.6 (0.95)", "r²SCAN, half a hole": "536.7 (1.20), 538.8 (1.19)", "LAK, whole hole": "535.8 (1.53), 538.3 (0.96), 542.9 (0.54)"}, "edge_eV": {"r²SCAN, whole hole": 533.64, "r²SCAN, half a hole": 533.73, "LAK, whole hole": 533.68}, "mean_energy_eV": {"r²SCAN, whole hole": 539.2, "r²SCAN, half a hole": 539.96, "LAK, whole hole": 539.16}}, "change_from_the_perfect_film_eV": {"edge": {"r²SCAN, whole hole": 1.86, "r²SCAN, half a hole": 2.08, "LAK, whole hole": 2.09}, "mean energy": {"r²SCAN, whole hole": 0.93, "r²SCAN, half a hole": 1.45, "LAK, whole hole": 0.98}}, "run_times": ["r²SCAN ground state, with core levels and field gradients, in VASP, 2 runs (162 to 163 atoms): 352 to 433 s each on 16 vCPUs (AMD EPYC).", "r²SCAN single point with a core hole, and its absorption at that density, in VASP, 2 runs (162 to 163 atoms): 1,311 to 1,468 s each on 16 vCPUs (AMD EPYC).", "r²SCAN single point with half a core hole, and its absorption at that density, in VASP, 2 runs (162 to 163 atoms): 1,759 to 1,857 s each on 16 vCPUs (AMD EPYC, Intel Xeon).", "LAK single point with a core hole, and its absorption at that density, in VASP, 2 runs (162 to 163 atoms): 1,008 to 1,664 s each on 16 vCPUs (AMD EPYC, Intel Xeon).", "LAK ground state, with core levels and field gradients, in VASP, 2 runs (162 to 163 atoms): 513 to 723 s each on 16 vCPUs (AMD EPYC)."]}